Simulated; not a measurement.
{"formula": "CrNi9Ga2", "space_group": "P4/mmm", "property": "magnetic moments under pressure", "method": {"name": "r²SCAN, from cells of slightly less and more volume with the shape and atoms relaxed, at 0 K", "program": "dft", "known_error": "In our tests of r²SCAN on three strongly magnetic metals, the net moment's fall with pressure was within 12% of the measured one in two of them, but three times too small in YFe₂, and in 29 crystals whose d ln m/d ln V was 1 or more, another meta-GGA found no magnetic order in half, and typically differed by a factor of two in the rest."}, "notes": ["The remaining notes are on the crystal's structure and ground state.", "r²SCAN puts the magnetic metals Cr, Fe and Co too low in energy beside many of their compounds, so one that has been made can seem unstable, most of all where that element is among its competing phases.", "r²SCAN can give a metal moments that are too large, or that the real one lacks, and can choose the wrong order."], "values": {"log_moment_slope_with_log_volume": 2.5, "hydrostatic_bulk_modulus_GPa": 203}, "structure": {"cell": {"a": 3.534, "c": 10.55}, "sites": [["Cr", "1a", 0, 0, 0], ["Ni", "1c", 0.5, 0.5, 0], ["Ni", "2e", 0, 0.5, 0.5], ["Ni", "2h", 0.5, 0.5, 0.3326], ["Ni", "4i", 0, 0.5, 0.1642], ["Ga", "2g", 0, 0, 0.3339]], "relaxed_in": "r²SCAN", "starting_structure": "a calculated one, made by putting other elements into a structure from the Materials Project or the Crystallography Open Database and relaxing it with the learned potential PET-OMat"}, "ground_state": {"method": "r²SCAN", "program": "dft", "energy_above_hull_meV_per_atom": 4, "magnetic_order": "ferrimagnetic"}, "notes_on_the_results": {"notes": ["With 2% less and more volume (steps of 0.02 in ln V), and the shape and atoms relaxed, in the same magnetic order, the pressure changes by +4.26 and −3.86 GPa, which is a bulk modulus of 203 GPa. Each 1% of volume changes a by 0.33% and c by 0.33%.", "The integral of the spin density's size, which is 0.42 μB per atom, changes by −5.01% when squeezed and by +5.01% when stretched, so d ln m/d ln V is 2.50. The net moment changes by −0.113 and +0.113 μB per formula unit."]}, "run_times": {"this_property": ["r²SCAN relaxation in a fixed cell, 7 runs (24 atoms, 392 k-points, spin-polarised): from 74 s (1 step) to 2.7 min (3 steps) on 16 vCPUs (Intel Xeon), summing to 15 min."]}}